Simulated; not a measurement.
{"material": "amorphous Ge₃₈Se₃₄S₂₈", "family": "infrared chalcogenide glasses", "design": {"base": "Se", "second": "Ge", "second_percent": 38, "third": "S", "third_percent": 28, "fourth": null, "fourth_percent": 0}, "nominal_atomic_percent": {"Ge": 38.0, "S": 28.0, "Se": 34.0}, "method": "One cell of this glass, which learned potentials quenched from the melt and DFT then relaxed. One cell's values scatter about the glass's. The melts were cooled under a load, which was chosen to bring six trial glasses near their measured densities. So fast a quench leaves more disorder than a real glass has, and the composition may really crystallise or unmix. VASP then calculated the cells in r²SCAN+rVV10 at one k-point, without spin. A cell counts as relaxed if no force is over 0.15 eV/Å. A learned potential proposes how the ions follow a strain or a field, and directions in which it slides are pinned. That can leave one cell's modulus a fifth too high. The moduli are Voigt's averages, an upper bound. Neighbours are counted within 0.4 Å of the sum of their covalent radii but not across four-membered rings, and their means are over the atoms. The mean bond length averages each kind of bond's median. The formation energy is from the elements' crystals and molecules, whose runs had their own cutoff and k-meshes, with no correction. The electrons' responses are plain r²SCAN's. The spectrum is of independent electrons on a finer mesh, with the empty bands raised by HSE06's shift. Tauc's line is fitted where α is 100,000 to 400,000 per cm. The index is at 1550 nm, from that spectrum alone. The index leaves out the defects' absorption, below the Tauc gap or under 0.25 eV in r²SCAN. A nearly gapless cell's index can be a fifth from the others'.", "check_against_measurements": {"summary": "Against measurements on chalcogenide films and glasses, this method's mean error, and its root-mean-square error in a change, were: density 3% low and 4% (32 cases, and 1 with no value); Young's modulus 14% low and 20% (32 cases); index 7% high and 11% (18 cases); dielectric constant κ 4% high and 24% (8 cases, and 2 with no value); Tauc gap 22% low and 29% (27 cases). Over amorphous materials of all sorts, they were 1% high and 2% for 50 bond lengths, and 1% high and 13% for 53 coordination numbers. Between like materials the Tauc gap did no better than predicting no change. There were too few cases to judge dielectric constant κ. No formation energy or thermal conductivity was compared.", "properties": {"density": {"bar": "met", "least_change_taken_as_resolved": "10%"}, "Young's modulus": {"bar": "missed, with an error in a change of 20%, against a bar of 13% and 44% for predicting no change", "least_change_taken_as_resolved": "22%"}, "refractive index": {"bar": "missed, with an error in a change of 11%, against a bar of 3.5% and 22% for predicting no change", "least_change_taken_as_resolved": "13%"}, "mean bond length": {"bar": "missed, with an error in a change of 2.7% among films, against a bar of 2% and 22% for predicting no change", "least_change_taken_as_resolved": "4%"}, "mean coordination number": {"bar": "missed, with an error in a change of 13% (15% among films), against a bar of 10% and 69% for predicting no change", "least_change_taken_as_resolved": "17%"}}, "failed": {"Tauc gap, between like materials": "an error in a change of 29%, against a bar of 9% and 24% for predicting no change"}}, "atoms_in_the_cell": {"Ge": 38, "S": 28, "Se": 34}, "density_g_per_cm3": 3.836, "youngs_modulus_gpa": 23.102, "mean_coordination": 2.7, "mean_bond_length_angstrom": 2.336, "formation_energy_ev_per_atom": -0.219, "static_dielectric_constant": 9.355, "refractive_index": 2.531, "tauc_gap_ev": 1.612, "bulk_modulus_gpa": 16.245, "shear_modulus_gpa": 9.146, "electronic_dielectric_constant": 6.276, "hse06_gap_between_levels_at_gamma_ev": 1.616, "failures": [], "structure_from_the_learned_potential": {"cubic_cell_side_angstrom": 13.855, "positions_angstrom": {"Ge": [[9.728, 5.114, 5.34], [13.198, 4.571, 4.634], [9.415, 6.75, 11.402], [11.236, 1.29, 13.593], [6.416, 2.951, 1.498], [11.37, 5.027, 13.705], [6.189, 2.215, 7.724], [12.82, 12.027, 10.307], [13.47, 12.762, 1.91], [1.278, 1.913, 13.253], [10.602, 13.533, 3.003], [3.26, 0.87, 6.865], [2.047, 11.956, 8.221], [5.288, 10.027, 7.328], [6.441, 5.851, 9.008], [2.91, 9.118, 4.98], [3.162, 9.486, 1.288], [7.992, 13.121, 12.601], [5.176, 7.351, 13.467], [10.588, 11.048, 5.738], [6.502, 10.221, 0.928], [2.065, 7.825, 12.253], [0.14, 4.706, 12.876], [11.387, 7.066, 2.915], [8.412, 7.213, 0.841], [8.712, 0.162, 5.691], [11.31, 9.595, 10.38], [0.249, 2.303, 9.887], [12.314, 10.667, 2.962], [0.625, 2.009, 6.28], [9.135, 12.349, 10.545], [5.865, 3.728, 5.365], [4.726, 0.847, 13.714], [2.712, 8.283, 8.762], [5.219, 7.61, 6.724], [12.18, 4.225, 7.869], [7.456, 11.236, 7.306], [3.591, 1.668, 3.038]], "S": [[10.556, 13.09, 6.591], [9.164, 10.157, 10.405], [11.231, 13.097, 0.818], [4.088, 6.445, 8.358], [13.139, 1.091, 12.322], [4.652, 11.055, 1.86], [1.096, 7.979, 10.222], [3.919, 6.658, 11.787], [9.833, 5.764, 1.833], [0.797, 2.926, 4.272], [2.319, 9.905, 13.112], [7.195, 12.415, 5.417], [10.46, 7.237, 4.92], [12.408, 10.63, 12.027], [7.031, 6.335, 6.896], [0.608, 6.878, 13.535], [12.414, 10.533, 8.679], [12.987, 4.372, 9.895], [4.964, 3.004, 13.474], [5.562, 0.608, 1.933], [8.934, 0.98, 3.57], [5.993, 9.328, 12.831], [9.549, 8.215, 13.094], [2.275, 2.804, 7.58], [1.377, 13.761, 6.034], [3.894, 7.405, 1.419], [13.558, 5.461, 6.635], [12.594, 0.113, 3.745]], "Se": [[8.904, 1.442, 12.922], [11.076, 13.669, 10.208], [4.114, 10.086, 9.417], [8.544, 2.08, 7.03], [9.881, 11.26, 3.419], [6.819, 5.703, 13.799], [1.423, 8.515, 6.775], [9.129, 9.602, 6.899], [1.113, 3.538, 1.022], [4.015, 13.441, 8.627], [11.405, 7.277, 10.207], [7.748, 4.589, 4.093], [7.315, 7.481, 10.425], [4.64, 3.982, 3.188], [4.842, 0.966, 5.107], [11.811, 8.864, 1.486], [11.13, 3.498, 4.404], [9.636, 4.505, 12.002], [4.121, 11.064, 5.561], [12.718, 10.145, 5.291], [9.942, 5.069, 7.731], [12.371, 1.898, 7.319], [7.404, 12.871, 9.014], [7.492, 8.653, 2.453], [1.099, 12.929, 10.287], [11.334, 2.979, 1.266], [2.517, 13.809, 13.647], [1.558, 9.599, 3.069], [13.563, 6.148, 2.951], [6.56, 3.694, 9.726], [4.39, 7.3, 4.577], [8.256, 11.769, 0.688], [1.99, 3.36, 11.476], [5.713, 13.363, 12.005]]}}, "structure_relaxed_by_dft": {"cubic_cell_side_angstrom": 14.003, "positions_angstrom": {"Ge": [[9.655, 5.183, 5.418], [13.216, 4.66, 4.628], [9.738, 6.762, 11.583], [11.383, 1.231, 13.786], [6.561, 3.1, 1.209], [11.604, 4.958, 0.019], [6.442, 2.545, 8.061], [13.031, 12.131, 10.331], [13.514, 12.821, 2.01], [1.299, 2.053, 13.185], [10.65, 13.649, 3.112], [3.486, 1.122, 6.712], [2.332, 12.241, 8.173], [5.379, 9.88, 7.46], [6.257, 5.482, 9.971], [2.856, 9.142, 5.234], [3.328, 9.614, 1.492], [8.129, 13.197, 12.668], [5.169, 7.459, 13.631], [10.603, 11.116, 5.809], [6.65, 10.27, 0.848], [2.012, 8.151, 12.562], [0.108, 5.158, 12.94], [11.355, 7.15, 2.969], [8.5, 7.201, 0.765], [8.735, 0.065, 5.83], [11.548, 9.644, 10.616], [13.807, 2.103, 10.034], [12.292, 10.739, 3.002], [0.788, 2.168, 6.085], [9.308, 12.357, 10.631], [5.433, 4.102, 5.153], [4.814, 0.878, 13.729], [2.492, 8.667, 8.958], [5.012, 7.362, 7.202], [12.283, 4.215, 7.819], [7.498, 11.215, 7.421], [3.787, 1.763, 2.927]], "S": [[10.632, 13.154, 6.657], [9.372, 10.149, 10.584], [11.315, 13.201, 0.919], [3.502, 6.733, 8.736], [13.256, 1.011, 12.506], [4.889, 11.173, 1.913], [0.996, 8.605, 10.596], [3.774, 6.848, 12.03], [9.946, 5.737, 1.794], [0.678, 3.071, 4.056], [2.464, 10.156, 13.506], [7.211, 12.446, 5.545], [10.368, 7.326, 4.933], [12.596, 10.888, 12.169], [6.598, 5.901, 7.542], [0.532, 7.251, 13.893], [12.57, 10.53, 8.814], [12.943, 4.311, 9.904], [5.151, 2.992, 13.278], [5.708, 0.727, 1.783], [8.976, 0.932, 3.701], [6.074, 9.372, 12.911], [9.686, 8.267, 13.274], [2.479, 3.068, 7.256], [1.673, 0.12, 5.773], [4.094, 7.539, 1.575], [13.681, 5.51, 6.633], [12.675, 0.048, 3.826]], "Se": [[9.08, 1.369, 13.079], [11.215, 13.734, 10.191], [4.068, 10.436, 9.439], [8.663, 1.863, 7.322], [9.894, 11.353, 3.489], [6.868, 5.788, 13.723], [1.209, 9.134, 6.992], [9.224, 9.64, 7.021], [1.222, 3.816, 0.702], [4.211, 13.899, 8.539], [11.868, 7.328, 10.639], [7.675, 4.66, 4.196], [8.111, 7.158, 9.998], [4.7, 4.125, 2.699], [5.194, 1.379, 5.053], [11.797, 8.963, 1.532], [11.115, 3.621, 4.406], [9.899, 4.532, 12.349], [4.355, 10.928, 5.587], [12.701, 10.175, 5.308], [10.062, 5.088, 7.768], [12.678, 1.921, 7.128], [7.452, 12.772, 9.194], [7.581, 8.655, 2.378], [1.158, 13.074, 10.27], [11.54, 2.886, 1.371], [2.538, 0.124, 13.874], [1.666, 9.718, 3.23], [13.55, 6.301, 2.99], [7.567, 3.344, 9.961], [4.064, 7.102, 5.032], [8.411, 11.82, 0.607], [1.916, 2.966, 11.127], [5.806, 13.378, 12.143]]}}, "run_times": ["melt and quench on a learned NEP in LAMMPS, and an anneal on PET-MAD-S 1.6, 6 runs (100 atoms): 1,368 to 1,488 s each on 4 vCPUs (AMD EPYC).", "r²SCAN+rVV10 relaxation in VASP, 6 runs (100 atoms): 388 to 2,645 s each on 16 vCPUs (AMD EPYC, Intel Xeon).", "r²SCAN response to a field in VASP, 4 runs (100 atoms): 1,092 to 2,099 s each on 16 vCPUs (AMD EPYC, Intel Xeon).", "r²SCAN+rVV10 force constants in VASP, 4 runs (100 atoms): 456 to 699 s each on 16 vCPUs (AMD EPYC, Intel Xeon).", "r²SCAN+rVV10 elastic constants in VASP, 6 runs (100 atoms): 673 to 1,601 s each on 16 vCPUs (AMD EPYC, Intel Xeon).", "HSE06 levels in VASP, 4 runs (100 atoms): 160 to 246 s each on 16 vCPUs (AMD EPYC, Intel Xeon).", "r²SCAN optical spectrum in VASP, 4 runs (100 atoms): 469 to 802 s each on 16 vCPUs (AMD EPYC, Intel Xeon)."]}